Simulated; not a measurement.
{"formula": "Bi2SnS4", "space_group": "C2/m", "property": "Bader charges", "method": {"name": "r²SCAN+rVV10, with Bader's analysis of the density", "program": "our DFT code", "known_error": "In our tests on over 100 crystals, our DFT code's and VASP's mean charges of an element differed by 0.01 e in the median, and by about 0.3 e at most, in perchlorates, where our DFT code's match a calculation with all the electrons."}, "notes": ["Sites are numbered by element in the order of the structure's list, and are given only where an element's atoms differ by 0.05 e or more.", "A Bader charge is not an oxidation state: in a salt it's usually smaller, and in an alloy it also counts how the atoms share the space.", "Our own script averages the atoms' charges, and gives any maximum of the density on a bond between two like atoms of a non-metal or metalloid to those atoms.", "The values leave out spin–orbit coupling.", "The remaining notes are on the crystal's structure and ground state.", "The ground state's two gaps alone don't show whether spin–orbit coupling has inverted the bands.", "Without spin–orbit coupling, the gap in r²SCAN+rVV10 of a compound of Pb, Bi or Po can be far wider than the real one, as it is in PbTe and Bi₂Te₃.", "With spin–orbit coupling a gap in r²SCAN+rVV10 is usually too narrow, unless the bands are inverted, so it needn't be nearer the real one than the gap without."], "caution": "The crystal's structure or ground state is in some doubt; see the notes after the results.", "structure": {"cell": {"a": 13.392, "b": 3.996, "c": 14.952, "beta": 116.84}, "sites": [["Bi", "4i", 0.2103, 0, 0.3654], ["Bi", "4i", 0.3456, 0, 0.145], ["Sn", "2a", 0, 0, 0], ["Sn", "2c", 0, 0, 0.5], ["S", "4i", -0.0005, 0, 0.8117], ["S", "4i", 0.1905, 0, 0.6931], ["S", "4i", 0.3308, 0, 0.9591], ["S", "4i", 0.389, 0, 0.5583]], "relaxed_in": "r²SCAN+rVV10", "starting_structure": "a calculated one from the Open Quantum Materials Database"}, "values": {"mean_charges_e": {"Bi": 1.35, "Sn": 1.13, "S": -0.96}, "charges_of_unlike_sites_e": {"S1": -0.94, "S2": -0.96, "S3": -0.94, "S4": -0.99}, "mean_basin_volumes_Å3": {"Bi": 22.6, "Sn": 21.5, "S": 27.9}}, "ground_state": {"method": "r²SCAN+rVV10", "program": "our DFT code", "energy_above_hull_meV_per_atom": 45, "magnetic_order": "none"}, "notes_on_the_results": {"notes": ["The remaining notes are on the crystal's structure and ground state.", "Another structure of this formula, one built by analogy with a form of PbBi₂S₄, in space group Pnma, lies 23 meV per atom below the crystal."]}, "run_times": {"this_property": ["Our DFT code, r²SCAN+rVV10 single point with Bader charges (14 atoms, 135 k-points): 18 s on 16 vCPUs (AMD EPYC)."]}}